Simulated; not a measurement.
{"formula": "C5H6ClN3", "space_group": "P2_1/c", "property": "spin–orbit splittings at the band edges", "method": {"name": "r²SCAN with spin–orbit coupling", "program": "dft", "known_error": "In our tests on 11 semiconductors with no atom heavier than tellurium, r²SCAN's split-off energies were typically 5% under the measured ones (in Carrier and Wei, arXiv:cond-mat/0403409), while its gaps are usually too narrow, and its spin splittings have had only one test against measurement (Sakano et al., arXiv:1205.3005)."}, "notes": ["The bands, and so the gap, were made self-consistent with spin–orbit coupling, with no atom moved.", "The crystal has an inversion, which with time reversal keeps every level twofold, so no band's spins are split.", "Coordinates of k are in the reciprocal axes of the conventional cell.", "The remaining notes are on the crystal's structure and ground state.", "In a crystal of molecules, the gap in r²SCAN+rVV10 was typically 35 to 45% narrower than by G₀W₀ in our tests."], "values": {"r²SCAN_gap_without_the_coupling_eV": 3.44, "r²SCAN_gap_with_the_coupling_eV": 3.44, "valence_top_at": "near k = (0.25, 0, 0.33)", "conduction_bottom_at": "zone-boundary point k = (0.5, 0, 0)", "valence_spin_splitting_meV": 0, "valence_spin_splitting_coefficient_α_eV_Å": 0, "conduction_spin_splitting_meV": 0, "conduction_spin_splitting_coefficient_α_eV_Å": 0}, "structure": {"cell": {"a": 11.508, "b": 3.751, "c": 13.732, "beta": 104.25}, "sites": [["C", "4e", 0.11, 0.0986, 0.1152], ["C", "4e", 0.1296, 0.561, 0.7097], ["C", "4e", 0.2039, 0.1193, 0.0701], ["C", "4e", 0.2429, 0.6917, 0.7525], ["C", "4e", 0.3179, 0.5161, 0.6192], ["H", "4e", 0.0231, 0.206, 0.0776], ["H", "4e", 0.0581, 0.5852, 0.7477], ["H", "4e", 0.262, 0.676, 0.325], ["H", "4e", 0.4006, 0.0824, 0.0034], ["H", "4e", 0.4417, 0.0506, 0.8124], ["H", "4e", 0.4951, 0.0806, 0.3701], ["N", "4e", 0.335, 0.6722, 0.7093], ["N", "4e", 0.4131, 0.0183, 0.0774], ["N", "4e", 0.4775, 0.158, 0.8817], ["Cl", "4e", 0.1842, 0.1941, 0.4515]], "relaxed_in": "r²SCAN+rVV10", "starting_structure": "a measured one from the Crystallography Open Database"}, "ground_state": {"method": "r²SCAN+rVV10", "program": "dft", "energy_above_hull_meV_per_atom": 318, "magnetic_order": "none"}, "notes_on_the_results": {"notes": ["Without the coupling, neither edge is a threefold level that lies clear of the other bands, so no split-off energy is given.", "The remaining notes are on the crystal's structure and ground state.", "Its volume ends 7% smaller than in the measured structure from which it began. The calculation leaves out thermal and zero-point expansion.", "Another structure of this formula, in space group P2_1/c too, made of separate C₅H₆N₃Cl molecules whose atoms are bonded differently, lies 101 meV per atom below the crystal."]}, "run_times": {"this_property": ["r²SCAN single point, 2 runs (60 atoms): 7 s (18 k-points) and 22 s (72 k-points) on 16 vCPUs (Intel Xeon).", "r²SCAN single point with band energies, 2 runs (60 atoms, 18 k-points): 17 s (bands at 22 k-points) and 20 s (bands at 51 k-points) on 16 vCPUs (Intel Xeon).", "r²SCAN+SOC single point with band energies (60 atoms, 18 k-points, with a search for the band edges over many further k-points): 25 s on 16 vCPUs (Intel Xeon).", "Together these used 24 vCPU-minutes."]}}